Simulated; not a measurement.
{"formula": "La3Ag3Ga", "space_group": "C2/m", "property": "plasma frequency and Fermi velocity", "method": {"name": "r²SCAN", "program": "The DFT code and BoltzTraP2 26.3.1", "known_error": "In our tests on 28 metals, its plasma frequencies missed the measured ones by 13% in the median and were mostly too high, most of all in the magnets Fe and FeSn, at 1.7 and 2.6 times the measured."}, "notes": ["BoltzTraP2 interpolated the bands from 3727 irreducible k-points. The sums over the Fermi surface are at 300 K, without spin–orbit coupling. The plasma frequency is Drude's, unscreened. All electrons are taken to have one mean free path λ, which isn't calculated. Correlations that make electrons heavier are left out.", "These are the figures of the magnetic order that is given, and can change much with that order."], "caution": "The crystal's structure or ground state is in some doubt; see the notes after the results.", "structure": {"cell": {"a": 11.073, "b": 4.507, "c": 15.912, "beta": 108.32}, "sites": [["La", "4i", 0.0483, 0, 0.3954], ["La", "4i", 0.1017, 0, 0.9189], ["La", "4i", 0.2572, 0, 0.2382], ["Ag", "4i", 0.3637, 0, 0.4572], ["Ag", "4i", 0.3898, 0, 0.9228], ["Ag", "4i", 0.455, 0, 0.7633], ["Ga", "4i", 0.2492, 0, 0.612]], "relaxed_in": "r²SCAN", "starting_structure": "a calculated one from the Alexandria database"}, "values": {"plasma_frequency_eV": 2.25, "rms_fermi_velocity_1e5_m_per_s": 2.46, "resistivity_times_mean_free_path_1e-16_ohm_m2": 26.1, "lowest_plasma_frequency_eV": 1.8, "highest_plasma_frequency_eV": 2.81, "resistivity_times_mean_free_path_along_best_axis_1e-16_ohm_m2": 17.8, "resistivity_times_mean_free_path_along_worst_axis_1e-16_ohm_m2": 38.4, "spin_polarisation_of_current_percent": -3}, "ground_state": {"method": "r²SCAN", "program": "dft", "energy_above_hull_meV_per_atom": 55, "magnetic_order": "ferromagnetic", "kind_of_order_is_decided_in_this_method": false}, "notes_on_the_results": {"notes": ["The plasma frequency is 2.81 eV along b, 2.02 at 3° from the normal to the bc plane and 1.80 at 3° from c, with a root mean square of 2.25.", "The resistivity times λ is 17.8 × 10⁻¹⁶ Ω m² along b, 30.6 at 5° from the normal to the bc plane and 38.4 at 5° from c, with a harmonic mean of 26.1.", "The mean plasma frequency is 1.57 eV for the majority spin and 1.61 eV for the minority spin, which add in squares. In these sums the two spins have 0.45 and 0.42 states per eV and atom, with root-mean-square velocities of 2.38 and 2.54 × 10⁵ m/s. With one relaxation time, the current's spin polarisation is 3%, in favour of the minority spin.", "The remaining notes are on the crystal's structure and ground state.", "The magnetic order is undecided, since a rougher run with opposed spins, which are slight within the atomic spheres, ended near or below parallel spins and wasn't followed up. DFT often gives a metal weak moments that the real one lacks, so this one's may not be real."]}, "run_times": {"this_property": ["r²SCAN single point with band energies, 18 runs (14 atoms, 288 k-points, spin-polarised): from 74 s (bands at 465 k-points) to 4.1 min (bands at 320 k-points) on 16 vCPUs, summing to 47 min.", "BoltzTraP2, band interpolation and Boltzmann transport, 4 runs (14 atoms): from 4 s (21 bands, 64 irreducible k-points) to 9 s (22 bands, 1,093 irreducible k-points) on 4 vCPUs (AMD EPYC), summing to 21 s.", "BoltzTraP2, band interpolation and Boltzmann transport (14 atoms, 22 bands, 3,727 irreducible k-points): 40 s on 32 vCPUs (AMD EPYC).", "Together these used 13 vCPU-hours."]}}